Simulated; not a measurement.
{"formula": "CaGe2O5", "space_group": "C2/c", "property": "point defect", "of": {"defect": "Eu on Ca's site"}, "method": {"name": "r²SCAN supercell at one k-point, searched from several starting structures in PBEsol, relaxed in VASP, given its energies by single points in our DFT code, corrected for its size, and set against HSE06's band edges", "program": "VASP 6.6.1 for the supercells' structures, with our DFT code for their energies, our DFT code for the band edges and the permittivity, and pydefect 0.10.1 for the correction", "known_error": "Levels of a 4f shell weren't checked against measurement, but in r²SCAN Eu's lay 1.1 and 2.9 eV nearer the valence band, in two crystals, than an empirical model of spectra puts them; formation energies were 0.5 eV off for Schottky and Frenkel pairs, nearly all in halides, and a like calculation of neutral oxygen vacancies was 0.8 eV off. All those tests but the oxygen vacancies' had VASP's energies for the supercells, and not our DFT code's. The cells weren't relaxed again in our DFT code, which would usually change the energies only slightly. A capture's relaxation and emission peak are more sensitive to that."}, "notes": ["Charges from +3 to −1 were calculated, in a supercell of 80 atoms whose images lie 9.8 Å apart. There, at one mean-value k-point, away from Γ, VASP relaxed 17 defect structures with PBEsol, and then, with r²SCAN, the best at each charge that the defect held. A relaxation stops, often at its first step in the second functional, once it is predicted to gain under 4 meV more in the first or 8 meV in the second, and that gain is counted. One that runs out of steps may have up to 50 meV left. The size correction (after Kumagai and Oba) uses a static permittivity of 10.7 to 12.2 by axis.", "Where Eu has a partly filled d or f shell, its levels are less sure, since r²SCAN misplaces such a shell. Spin–orbit coupling is left out, though it is strong in the f shell of Eu.", "Each charge's spin was set by Hund's rule. Only the nearest neighbours are listed, so longer bonds may be left out. HSE06 often makes so wide a gap too narrow, by a few tenths of an eV or, in the widest, by over 2 eV, so levels may lie further from one edge or both than is given, and one just inside the true gap may be missed. The edges' error also passes into the formation energies of charged states, and of those with a shallow or localised carrier.", "The remaining notes are on the crystal's structure and ground state.", "A measured crystal that otherwise matches it is reported with a distortion to a lower symmetry, which the calculated one lacks.", "The gap in r²SCAN is typically 20 to 30% too narrow, by our tests."], "caution": "Some of these results are doubtful; see the notes after them.", "structure": {"cell": {"a": 6.558, "b": 8.786, "c": 6.887, "beta": 113.21}, "sites": [["Ca", "4e", 0, 0.3291, 0.25], ["Ge", "4a", 0, 0, 0], ["Ge", "4e", 0, 0.685, 0.25], ["O", "4e", 0, 0.0689, 0.25], ["O", "8f", 0.1055, 0.202, 0.6017], ["O", "8f", 0.1934, 0.44, 0.9267]], "relaxed_in": "r²SCAN", "starting_structure": "a calculated one from the Materials Project"}, "values": {"host_band_gap_eV": 4.63, "stable_charges": [1, 0], "transition_levels": [{"charges": "+1/0", "above_valence_band_eV": 3.04, "below_conduction_band_eV": 1.59}], "formation_energy_with_fermi_level_at_valence_band_top_eV": {"+1": -2.78, "0": 0.26, "-1": 5.34}, "formation_energy_with_fermi_level_in_mid_gap_eV": -0.47, "growth_for_these_energies": {"favours_the_defect": "most", "chemical_potentials_from_elements_at_0_K_eV": {"Eu": -4.35, "Ca": -4.63}, "in_equilibrium_with": ["elemental Ge", "solid GeO₂ from the Materials Project", "solid Eu₅Ge₃O₁₃ (structure by analogy)"]}, "unpaired_electrons": {"+1": 6, "0": 7}, "capture_of_a_carrier": {"charge_before": 0, "captures": "hole", "zero_phonon_line_eV": 3.04, "relaxation_energy_eV": null, "mean_phonon_energy_meV": null, "huang_rhys_factor": null, "classical_barrier_to_nonradiative_capture_eV": null, "emission_peak_if_radiative_eV": null, "emission_width_at_300_K_eV": null}}, "ground_state": {"method": "r²SCAN", "program": "our DFT code", "energy_above_hull_meV_per_atom": 0, "magnetic_order": "none"}, "notes_on_the_results": {"notes": ["Aligned by the mean electrostatic potential, HSE06's valence-band top lies 0.84 eV below r²SCAN's, and its conduction-band bottom 0.33 eV above r²SCAN's, whose gap is 3.46 eV with the supercell's settings. Unless it is said below, a deep level stays put while those edges move, so its depth changes by that edge's shift.", "The formation energies and levels are from single points in our DFT code with r²SCAN, at the same k-point, on the structures that VASP relaxed: the perfect cell's and the defect's at charges of +1, 0 and −1. The elements' energies are our DFT code's too, as the chemical potentials are. The structures, the spins, the orbitals that decide which states count and the relaxation that follows a capture are VASP's. So are r²SCAN's own gap and band edges above, and the energy by which the perfect crystal traps a carrier, which therefore compares only roughly with the energies here. Any other structure's energy is VASP's, plus the two codes' difference at the nearest of those charges.", "No negative state was found to be stable in the gap (though the crossing (0/−1) lies only 0.45 eV inside the conduction band).", "At a charge of +1, with six unpaired electrons and 97% of the atoms' spin on one Eu, it has 7 O at 2.28 to 2.54 Å, where Ca had 7 O at 2.29 to 2.50 Å. At a charge of 0, with seven unpaired electrons and 96% of the atoms' spin on one Eu, it has 7 O at 2.35 to 2.55 Å, where Ca had 7 O at 2.29 to 2.50 Å.", "At a charge of 0 the defect can capture a hole from the valence-band top, which frees 3.04 eV. The energy that the atoms then give to phonons is uncertain, since before they move the captured carrier may lie partly in a band, so it isn't given, and nor is what follows from it. Any error in HSE06's gap passes into these energies. Transitions within Eu's own d or f shells weren't calculated. The hole is taken from its band's edge, though by this method it first traps itself in this crystal, by 0.87 eV, which would lower the zero-phonon line by as much.", "O₂ is taken as no richer than at 1000 K and 1 bar, and all else is at 0 K. With the Fermi level less than 2.78 eV above the valence-band top its energy is below zero, so it would form until it had pushed the Fermi level back.", "Another form of this crystal is 2 meV per atom lower, so this one may be unstable to a distortion that this supercell can't hold."]}, "run_times": {"this_property": ["Our DFT code, r²SCAN single point (16 atoms, 48 k-points): 11 s on 4 vCPUs (Intel Xeon).", "Our DFT code, HSE06 single point with band energies (16 atoms, 30 k-points, bands at 1 k-point): 35 s on 16 vCPUs (Intel Xeon).", "Our DFT code, r²SCAN single point with band energies (16 atoms, 135 k-points, bands at 4 k-points): 22 s on 4 vCPUs (Intel Xeon).", "Our DFT code, r²SCAN DFPT Γ-point phonons, permittivity and Born charges with their ground state (16 atoms, 48 k-points, further k-points of its own for the field's response): 35 s on 16 vCPUs (AMD EPYC).", "pydefect, finite-size charge corrections, 20 runs: 2 to 3 s each on 4 vCPUs, summing to 43 s.", "Our DFT code, r²SCAN single point, 4 runs (80 atoms, 1 k-point): from 34 s to 2.1 min (spin-polarised) on 4 vCPUs (Intel Xeon), summing to 6.6 min.", "Its runs, timed or not, include those on the perfect crystal, and any on an element, but not those behind its hull of competing phases."]}}